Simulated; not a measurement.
{"formula": "C16H20Mo6N6NiO22", "space_group": "P-1", "property": "relaxed structure and formation energy", "method": {"name": "r²SCAN+rVV10", "program": "dft", "known_error": "On molecular and organic crystals with hydrogen in our tests, none with a Hubbard U, it put 14 formation energies 0.1 eV per atom below their measured enthalpies, and made volumes 5% too small, on average. Its competing phases and elements may have used any of our builds. Put on one zero, their energies agreed within 0.13 meV per atom in nine of ten, but about one magnetic run in fifty ended in another state."}, "notes": ["The hull is built from a list of measured and predicted phases of these elements, in the same method. Most of those were relaxed by a learned potential and then loosely by DFT, which in a few left the potential's cell as it was.", "In our tests the cohesive energies of 22 transition metals missed by 0.4 eV per atom on average, and a compound carries its elements' errors in proportion.", "The formation energy leaves out zero-point energy, which matters with so much hydrogen, and in our tests those of compounds rich in N–H bonds lay 0.06 to 0.19 eV per atom below their measured enthalpies.", "An organic compound can lie far above the hull and still keep, since its bonds change only over high barriers.", "The groups are judged by their atoms' distances, and leave out bonds to metals.", "A label such as Mo1 counts that element's sites, in the structure's order.", "Our list of phases has no other structure of this formula, so none was compared.", "Without a U, the gap in r²SCAN+rVV10 of a compound with moments on an open d shell can be several times too narrow.", "r²SCAN+rVV10 can choose the wrong magnetic order, or give one to a crystal that really has none."], "caution": "Some of these results are doubtful; see the notes after them.", "values": {"formation_energy_eV_per_atom": -0.884, "energy_above_hull_meV_per_atom": 152, "cohesive_energy_eV_per_atom": 5.14, "band_gap_eV": 2.27, "gap_is_direct": false, "least_direct_gap_eV": 2.28, "density_g_per_cm3": 2.95, "volume_Å3_per_atom": 10.18, "magnetic_order": "ferromagnetic", "kind_of_order_is_decided_in_this_method": false, "net_moment_μB_per_formula_unit": 2.0, "covalent_groups_of_non_metals_per_formula_unit": {"C8H8N3": 2, "H2O": 2}, "dimensions_of_bonding": 2, "is_polar": false, "nearest_neighbours_Å": {"O–H": 0.97, "N–H": 1.02, "C–H": 1.08, "C–N": 1.34, "C–C": 1.37, "Mo–O": 1.7, "Ni–O": 1.97}, "neighbours": {"Ni": "4 O (2 at 1.97 and 2 at 2.05 Å) and 2 N at 2.08 Å [NiO₄N₂ octahedron, angles 87 to 93°]", "Mo1 and Mo3": "6 O at 1.70 to 2.30 Å [MoO₆ octahedron, uneven bonds, angles 72 to 105°]", "Mo2": "6 O (4 at 1.72 to 1.96 and 2 at 2.26 to 2.29 Å) [MoO₆ octahedron, uneven bonds, angles 72 to 106°]", "C1, C5 and C8": "1 H at 1.08 Å, 1 N at 1.34 Å and 1 C at 1.37 to 1.39 Å (N–C–C 111 to 120°)", "C2, C4 and C7": "1 H at 1.08 Å and 2 C at 1.37 to 1.40 Å (C–C–C 105 to 120°)", "C3": "1 N at 1.35 Å and 2 C at 1.39 and 1.45 Å", "C6": "3 C (2 at 1.40 and 1 at 1.45 Å)", "O1, O7, O8, O9 and O10": "1 Mo at 1.70 to 1.72 Å", "O2": "1 Mo at 1.74 Å and 1 Ni at 1.97 Å (Mo–O–Ni 167°)", "O3": "3 Mo (1 at 1.96, 1 at 2.15 and 1 at 2.25 Å)", "O4 and O5": "3 Mo (2 at 1.89 to 2.01 and 1 at 2.26 to 2.29 Å, the nearest two 151 to 156° apart)", "O6": "2 H at 0.97 and 0.98 Å (110° apart) and 1 Ni at 2.05 Å", "O11": "3 Mo (1 at 1.89, 1 at 2.18 and 1 at 2.30 Å)", "N1": "1 C at 1.34 Å, 1 N at 1.34 Å (C–N–N 106°) and 1 Ni at 2.08 Å", "N2": "1 H at 1.02 Å, 1 N at 1.34 Å and 1 C at 1.35 Å (N–N–C 112°)", "N3": "1 H at 1.03 Å and 2 C at 1.34 Å (C–N–C 122°)", "H1": "1 N at 1.02 Å, facing 1 O at 2.25 Å (N–H···O 116°)", "H2, H3, H4, H5, H9 and H10": "1 C at 1.08 Å", "H6 and H7": "1 O at 0.97 to 0.98 Å, facing 1 O at 1.78 to 1.84 Å (O–H···O 150 to 159°)", "H8": "1 N at 1.03 Å, facing 1 O at 1.95 Å (N–H···O 153°)"}, "shortest_distances_of_other_pairs_Å": {"Mo–Mo": 3.28, "Ni–Mo": 3.69}, "lowest_mixture_of_other_formulas": [{"formula": "NH4CH2O2N", "space_group": "Ibam", "share_of_atoms": 0.349, "formation_energy_eV_per_atom": -0.731, "structure_is_from": "the Materials Project"}, {"formula": "MoO2", "space_group": "P2_1/c", "share_of_atoms": 0.232, "formation_energy_eV_per_atom": -2.156, "structure_is_from": "the Materials Project"}, {"formula": "C", "share_of_atoms": 0.172}, {"formula": "(NH4)2MoO4", "space_group": "P2_1/c", "share_of_atoms": 0.106, "formation_energy_eV_per_atom": -1.036, "structure_is_from": "the Materials Project"}, {"formula": "NiCO3", "space_group": "R-3c", "share_of_atoms": 0.07, "formation_energy_eV_per_atom": -1.456, "structure_is_from": "the Materials Project"}, {"formula": "NH4HCO3", "space_group": "Pccn", "share_of_atoms": 0.07, "formation_energy_eV_per_atom": -0.965, "structure_is_from": "the Materials Project"}], "energy_above_that_mixture_meV_per_atom": 152}, "structure": {"cell": {"a": 7.587, "b": 9.98, "c": 10.131, "alpha": 106.48, "beta": 92.34, "gamma": 99.36}, "sites": [["Ni", "1a", 0, 0, 0], ["Mo", "2i", -0.0041, 0.0952, 0.3793], ["Mo", "2i", 0.3049, 0.1949, 0.6426], ["Mo", "2i", 0.5059, 0.9257, 0.6427], ["C", "2i", 0.1597, 0.725, 0.8866], ["C", "2i", 0.1673, 0.6089, 0.3016], ["C", "2i", 0.1832, 0.6451, 0.0681], ["C", "2i", 0.2189, 0.6181, 0.9302], ["C", "2i", 0.2143, 0.5388, 0.3927], ["C", "2i", 0.2225, 0.5723, 0.1677], ["C", "2i", 0.3217, 0.4628, 0.1305], ["C", "2i", 0.368, 0.3984, 0.2266], ["O", "2i", -0.0013, 0.7279, 0.5901], ["O", "2i", 0.0077, 0.0325, 0.2014], ["O", "2i", 0.047, 0.1256, 0.5974], ["O", "2i", 0.2541, 0.9598, 0.6194], ["O", "2i", 0.2578, 0.088, 0.4086], ["O", "2i", 0.2603, 0.1055, 0.0199], ["O", "2i", 0.3181, 0.2372, 0.8203], ["O", "2i", 0.3338, 0.3545, 0.6057], ["O", "2i", 0.4251, 0.7515, 0.6283], ["O", "2i", 0.451, 0.9935, 0.1829], ["O", "2i", 0.4805, 0.8732, 0.4055], ["N", "2i", 0.0912, 0.8121, 0.9895], ["N", "2i", 0.1049, 0.7616, 0.0979], ["N", "2i", 0.3147, 0.438, 0.3542], ["H", "2i", 0.0662, 0.816, 0.1896], ["H", "2i", 0.0893, 0.6918, 0.3369], ["H", "2i", 0.1622, 0.742, 0.7863], ["H", "2i", 0.1757, 0.5616, 0.4968], ["H", "2i", 0.2762, 0.5314, 0.8689], ["H", "2i", 0.2999, 0.1364, 0.9407], ["H", "2i", 0.3471, 0.0547, 0.0483], ["H", "2i", 0.3485, 0.3896, 0.4261], ["H", "2i", 0.3625, 0.4263, 0.0272], ["H", "2i", 0.4475, 0.3158, 0.2063]], "relaxed_in": "r²SCAN+rVV10", "before_relaxation": {"source": "a measured one from the Crystallography Open Database", "space_group": "P-1", "cell": {"a": 7.618, "b": 10.063, "c": 10.254, "alpha": 105.84, "beta": 91.86, "gamma": 99.04}, "sites": [["Ni", "1a", 0, 0, 0], ["Mo", "2i", 0.0011, 0.0912, 0.3776], ["Mo", "2i", 0.2995, 0.1913, 0.6383], ["Mo", "2i", 0.4986, 0.9226, 0.6376], ["C", "2i", 0.1541, 0.7214, 0.8879], ["C", "2i", 0.1734, 0.6139, 0.3015], ["C", "2i", 0.1849, 0.6443, 0.0687], ["C", "2i", 0.2122, 0.6173, 0.9333], ["C", "2i", 0.2182, 0.5409, 0.3909], ["C", "2i", 0.2243, 0.5733, 0.1693], ["C", "2i", 0.3154, 0.4605, 0.1335], ["C", "2i", 0.3573, 0.3967, 0.2273], ["O", "2i", 0.0014, 0.7352, 0.5926], ["O", "2i", 0.0109, 0.0311, 0.2016], ["O", "2i", 0.0416, 0.122, 0.5959], ["O", "2i", 0.2527, 0.9619, 0.6213], ["O", "2i", 0.2587, 0.0899, 0.411], ["O", "2i", 0.2609, 0.0973, 0.0127], ["O", "2i", 0.3138, 0.2334, 0.8126], ["O", "2i", 0.3263, 0.3496, 0.603], ["O", "2i", 0.4266, 0.7516, 0.6293], ["O", "2i", 0.4511, 0.9966, 0.1937], ["O", "2i", 0.4826, 0.8742, 0.4101], ["N", "2i", 0.0892, 0.8101, 0.9885], ["N", "2i", 0.1073, 0.7621, 0.098], ["N", "2i", 0.3099, 0.4388, 0.3538], ["H", "2i", 0.0741, 0.8007, 0.1767], ["H", "2i", 0.111, 0.6878, 0.3291], ["H", "2i", 0.1595, 0.7285, 0.7995], ["H", "2i", 0.1826, 0.5649, 0.479], ["H", "2i", 0.2609, 0.5428, 0.8815], ["H", "2i", 0.2909, 0.1138, 0.9388], ["H", "2i", 0.3338, 0.0529, 0.04], ["H", "2i", 0.3401, 0.398, 0.4126], ["H", "2i", 0.3473, 0.4291, 0.045], ["H", "2i", 0.42, 0.3225, 0.2033]]}}, "measured": ["Measured at 298 K: a = 7.618 Å, b = 10.063 Å, c = 10.254 Å, α = 105.84°, β = 91.86° and γ = 99.04° (Li et al., Journal of Solid State Chemistry, 2014; COD 1562307). The relaxed volume is 2.9% smaller. In the measured cell, the relaxed fractional coordinates put every atom but H within 0.11 Å of its measured place, and every H within 0.24 Å. A measured place of H is often rough, above all where it was found with X-rays, which hardly see H and put it too near the atom that it is bonded to."], "notes_on_the_results": {"notes": ["DFT reaches this structure both by itself and after a learned potential has taken the relaxation's first steps. No distortion of lower symmetry was looked for, except any that an order of spins or orbitals brings, so the crystal may be unstable against one.", "Through its 4 O and 2 N, Ni shares corners with 2 Mo. Through its 6 O, Mo1 shares edges with 3 Mo, and corners with 1 Ni and 2 Mo (Mo–O–Mo 151 to 156°). Through its 6 O, Mo2 shares edges with 4 Mo. Through its 6 O, Mo3 shares edges with 3 Mo, and corners with 2 Mo (Mo–O–Mo 151 to 156°). That count leaves out C.", "The strongest bonds, judged by their lengths, form layers, and the shortest contact between those is O–H at 1.95 Å. Between atoms other than H it is O–N at 2.84 Å.", "The formation energy is relative to ferromagnetic fcc Ni, bcc Mo, graphite, O₂ molecules, N₂ molecules and H₂ molecules.", "The magnetic order is undecided, since the lowest states are too close to rank with confidence. The spins lie 7.6 Å or more apart and hardly couple, so they would be paramagnetic at all but the lowest temperatures.", "The band gap runs from the top of the valence bands at the zone-boundary point k = (0.5, −0.5, 0) in the minority spin to the bottom of the conduction bands at the zone-boundary point k = (0.5, −0.5, 0.5) in the other. The least direct gap within one spin lies at the zone-boundary point k = (0.5, −0.5, 0.5). Here k is in the reciprocal axes of the conventional cell."]}, "run_times": {"relaxation_and_ground_state": ["The learned potential PET-OMat, first guess at the structure, which DFT may not use (71 atoms): 49 s on 4 vCPUs (AMD EPYC).", "r²SCAN+rVV10 single point, 18 runs: from 9 s (71 atoms, 12 k-points, light settings) to 81 s (71 atoms, 72 k-points, spin-polarised) on 16 vCPUs (AMD EPYC), summing to 6.8 min.", "r²SCAN+rVV10 relaxation, 6 runs (spin-polarised): from 21 s (71 atoms, 18 k-points, 2 steps) to 2.5 min (142 atoms, 36 k-points, 2 steps) on 16 vCPUs (AMD EPYC), summing to 7.7 min.", "r²SCAN+rVV10 single point with band energies, 3 runs (71 atoms, 72 k-points, spin-polarised): from 75 s (bands at 15 k-points) to 2.2 min (bands at 65 k-points) on 16 vCPUs (AMD EPYC), summing to 5.1 min.", "Together these used 5.3 vCPU-hours."]}}